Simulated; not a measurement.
{"formula": "C6H6O6U", "space_group": "Pnnm", "property": "refractive index and optical absorption", "method": {"name": "r²SCAN+rVV10 by independent particles, moved to HSE06's gap, without excitons, local fields, phonons or spin–orbit coupling", "program": "dft", "known_error": "In our tests on 54 crystals with direct gaps over 1.2 eV, it missed the refractive index measured below the gap by 3% on average, while Abbe numbers were about a quarter too high, and absorption near the edge was often only half the measured."}, "notes": ["The onsets share the error of HSE06's gap.", "Coordinates of k are in the reciprocal axes of the conventional cell.", "The remaining notes are on the crystal's structure and ground state.", "The gap in r²SCAN+rVV10 is typically 20 to 30% too narrow, by our tests.", "With spin–orbit coupling a gap in r²SCAN+rVV10 is usually too narrow, so it needn't be nearer the real one than the gap without."], "caution": "Some of these results are doubtful; see the notes after them.", "values": {"refractive_index_at_long_wavelengths": 1.74, "electronic_permittivity": 3.04, "refractive_index_at_589_nm": 1.78, "refractive_index_at_589_nm_by_polarisation": {"along a": 1.81, "along b": 1.86, "along c": 1.67}, "birefringence_at_long_wavelengths": 0.154, "birefringence_at_589_nm": 0.188, "abbe_number": 26, "onset_of_direct_absorption_at_1_per_μm_eV": 4.01, "onset_above_band_gap_eV": 0.0, "onset_of_direct_absorption_at_10_per_μm_eV": 4.66, "direct_absorption_at_589_nm_per_μm": 0, "efficiency_of_an_ideal_solar_cell_0.5_μm_thick_by_direct_absorption_percent": 0.0}, "structure": {"cell": {"a": 9.785, "b": 13.15, "c": 6.594}, "sites": [["U", "4g", 0.2167, 0.0249, 0], ["H", "4g", 0.0821, 0.3854, 0], ["H", "4g", 0.0969, 0.5654, 0], ["H", "4g", 0.1826, 0.742, 0], ["H", "4g", 0.3194, 0.2989, 0], ["H", "4g", 0.3671, 0.6909, 0], ["H", "4g", 0.4288, 0.414, 0], ["C", "4g", 0.0177, 0.1892, 0], ["C", "4g", 0.0272, 0.6291, 0], ["C", "4g", 0.0748, 0.7239, 0], ["C", "4g", 0.4208, 0.3319, 0], ["C", "4g", 0.4673, 0.7258, 0], ["C", "4g", 0.4702, 0.8377, 0], ["O", "4g", 0.0298, 0.9021, 0], ["O", "4g", 0.1456, 0.2002, 0], ["O", "4g", 0.3554, 0.8829, 0], ["O", "4g", 0.4182, 0.114, 0], ["O", "8h", 0.2139, 0.0251, 0.2687]], "relaxed_in": "r²SCAN+rVV10", "starting_structure": "a measured one from the Crystallography Open Database"}, "ground_state": {"method": "r²SCAN+rVV10", "program": "dft", "energy_above_hull_meV_per_atom": 230, "magnetic_order": "none"}, "notes_on_the_results": {"notes": ["Every transition is moved up by 1.36 eV, which makes the least direct gap 4.01 eV, as in HSE06. That is also its band gap.", "The transition across r²SCAN+rVV10's least direct gap, at the zone-boundary point k = (0.5, 0, 0), is weak: its Kane energy 2|p|²/m is 0.02 eV, as a mean over polarisations (0.01 along a, 0.06 along b and 0.00 along c). Several states lie at each end, and the Kane energy is summed over those at one end. The first transition at that point whose mean Kane energy is 1 eV or more lies 1.19 eV higher.", "Some polarisation reaches 1 per μm at 4.01 eV, and at 4.80 eV all of them do, a spread of 0.79 eV. By axis, it is first reached at 4.03 eV along a, 4.01 eV along b and 4.80 eV along c.", "Up to 11 eV, the mean ε₂, smoothed by 0.1 eV, has peaks of 2.1 at 5.2 eV, 4.6 at 6.2 eV, 2.6 at 8.8 eV and 1.7 at 10.4 eV.", "Local fields would lower the index and the absorption most for light polarised perpendicular to its chains. With an empty 5f shell, the real absorption can begin far under HSE06's gap. UO₃'s begins about 1 eV under it (Wei et al., Chem. Sci. 16, 6744, 2025), and uranyl salts absorb from 2.5 eV (Skrodzki et al., Sci. Rep. 8, 11629, 2018), though our HSE06 gives UO₂F₂ a gap of 5.0 eV. If p, d or f levels of uranium form a band edge, spin–orbit coupling mixes them, which can brighten a weak or forbidden transition, though not one that parity forbids, and can shrink the spread between polarisations. r²SCAN+rVV10 misplaces the f levels of uranium, so the transitions from or to them are unreliable.", "Spin–orbit coupling, which is left out, narrows the least direct gap by 0.11 eV, and may move the onsets by as much.", "A uranyl group also absorbs light from about 2.5 eV (Skrodzki et al., 2018, Sci. Rep. 8, 11629), by an excitation within the group, which a band gap leaves out.", "The remaining notes are on the crystal's structure and ground state.", "Its volume ends 7% smaller and its cell's c ends 7% shorter than in the measured structure from which it began. The calculation leaves out thermal and zero-point expansion.", "The ground state's band edges weren't searched for again with spin–orbit coupling, so its gap with that may be too wide."]}, "run_times": {"this_property": ["HSE06 single point with band energies (76 atoms, 12 k-points, bands at 6 k-points): 7.7 min on 32 vCPUs (Intel Xeon).", "r²SCAN+rVV10 single point with independent-particle optics (76 atoms, 24 k-points, 12-point k-mesh for the optics, 404 bands, k·p interpolation between the k-points): 2.0 min on 16 vCPUs (Intel Xeon).", "r²SCAN+rVV10 single point with independent-particle optics (76 atoms, 24 k-points, 1 k-point for the optics, 158 empty bands): 74 s on 16 vCPUs (Intel Xeon).", "Together these used 5.0 vCPU-hours."]}}